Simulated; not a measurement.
{"property": "capture of carriers at a defect's level", "host": "4H-SiC", "formula": "SiC", "space_group": "P6_3mc", "defect": "P on a site of Si next to a vacancy of Si", "symbol": "P_Si–v_Si", "level": "(-1/-2)", "lies_on": "the hexagonal site of Si and the quasi-cubic site of Si", "series": ["Capture at the levels of P_Si–v_Si in 4H-SiC", "Capture at the (-1/-2) level of P_Si in 4H-SiC, alone and with a neighbouring defect", "Capture at the (-1/-2) level of v_Si in 4H-SiC, alone and with a neighbouring defect"], "method": "Every value is calculated by DFT, and not measured, in our plane-wave PAW DFT code. Each is under its method's name: the screened hybrid HSE06; DD-r²SCAN, which is r²SCAN with a share of 1/ε∞ = 0.151 of unscreened exact exchange; the middle-range hybrid HISS; or plain r²SCAN, whose gap is too narrow. The cell has 160 sites, on r²SCAN's lattice, with a shifted 2×2×2 k-mesh and smooth cutoffs centred on 390 eV (HSE06, DD-r²SCAN, HISS and r²SCAN). Each charge's start came from a search of many sites, shapes and spins in r²SCAN and HSE06, on an earlier build. HSE06 relaxed those starts. To find two states that a downhill path joins, one charge's structure is then given the other charge and relaxed. Each method relaxed both states at those spins, and followed each along the line through the minima, with closed shells kept unpolarised. Lower electronic states were searched for at both minima's structures, and not at the other points. The points take a looser SCF tolerance than the default, which moved a test's energy by under 0.2 meV. Where the carrier leaves its orbital on the defect, the difference of the two curves is extended as a straight line. Levels have Kumagai and Oba's correction (Phys. Rev. B 89, 195205), and count from that method's own band edges. The ions beyond the cell are added, as a second vibration that a point charge displaces, to the relaxation energies, Huang–Rhys factors, light, barriers and cross-sections. Cross-sections follow Alkauskas, Yan and Van de Walle (Phys. Rev. B 90, 075202), on each method's anharmonic curves. All take HSE06's electron–phonon coupling with the bands within 26 meV of the edge, uncorrected for the cell's charge, and a point charge's Sommerfeld factor at HSE06's harmonic mean mass. That analysis is by our own code. There is no spin–orbit coupling, dispersion term, vibrational entropy or narrowing of the gap by vibrations.", "lab_check": {"result": "This kind missed most of the marks that were set before it was compared with measurements. Only its levels passed. The figures are HSE06's, mostly for Si, Ge and GaN, and no gate oxide or silicon nitride was checked.", "levels": "Passed in HSE06 and DD-r²SCAN, and missed in the other two. 55 of 57 were found, and missed by 0.13 eV on average (10% of the gap), and by up to 0.67. DD-r²SCAN's missed by 0.13, HISS's by 0.18 and r²SCAN's by 0.28. Differences within a host missed by 0.14 eV, which is 90% of their mean size, though those over 0.2 eV had the right sign in 93% of pairs. The only three in oxides (Ga₂O₃ and ZnO) were all about 0.4 eV too shallow (34 to 71% of their depth). HSE06's gaps of GaN and AlN are 8% too narrow, and the other hybrids' 5 to 16% too wide. Oxides' gaps may be further off.", "relaxation_energies": "Missed. 20 were too large by 0.17 eV on average (53% of the measured mean), as an offset and not a factor, and the other hybrids' were larger still. In GaN about 0.07 eV of that comes from how the measured ones are defined. Changes within a host were good to 28%, and those over 0.1 eV had the right sign in 96% of pairs. Ten phonon energies were 37% too low, largely as they leave out the ions beyond the cell.", "light": "Missed. All 16 energies were too low, by 0.45 eV on average (17%; DD-r²SCAN's missed by 12% and HISS's by 11%) and by up to 1.3 in ZnO, though changes over 0.2 eV within a host all had the right sign. Ten widths in GaN were within 11% on average, but their order was unreliable.", "cross_sections": "Missed badly. 30 of 44 got a value. The 16 that release under three times their relaxation energy were off by a median factor of 10, and by up to 10⁵. The other 14 were off by a median factor of about 6,000, and by up to 10¹⁰ or more, nearly all too low, as were all 7 at attractive centres.", "barriers": "Missed. The cross-sections' own had a value for only 11, which missed by 0.02 eV on average, or as much as their size. Of the 16 classical barriers on the curves, 8 were under 0.1 eV, and the rest were 0.12 to 2.3 eV. So a high barrier or a small cross-section here doesn't show that the real capture is slow."}, "known_error": "A random sample, of 69 levels of 25 defects, was repeated in HSE06 in a cell about twice as large, at one k-point. In gaps over 2 eV the levels moved by 0.3% of the gap on average, the relaxation energies by 1.5% of their mean and the barriers by 5% of theirs. In narrower gaps those were 1.3%, 7% and 27%, the last mostly in a few cases. Cross-sections typically moved under twofold, but at worst by over 10⁵ (in Ge). By the later, fuller set of those repeats, about one in nine distances between the minima, and one in seven Huang–Rhys factors, moved by 10% or more. Searching 26 crossings in all coordinates changed their barriers by about 20% of their mean, and lowered 5 by over 0.1 eV. In a small cell, VASP's HSE06 repeated 172 sums of the two relaxation energies to 0.3% of their mean in the wider gaps, and to 0.5% in the narrower. In one more it ended in another electronic state, and was 55% higher. A barrier that rests on an extended curve is rough. Searching 61 defects again, with three times the random moves, found a lower state at 7 of their 183 stable charges (4%).", "definitions": "Q is the mass-weighted distance along the straight line from the higher charge's minimum (x = 0) to the lower's (x = 1). A charge's relaxation energy is its energy at the other's structure above its own minimum. Its phonon energy is from the cell's curvature along Q about that minimum, and its Huang–Rhys factor counts the phonons in its relaxation. A barrier on the curves is the least classical energy at which the two states meet, with the carrier at its band's edge. Tunnelling or a crossing off the line can make a real activation energy far lower, and a repulsive centre's field adds to it. Marcus's is (released − λ)²/4λ, for the mean relaxation energy λ, where the two are within twofold. A capture is inverted if it releases more than the final charge's relaxation energy. Light's energies are vertical ones, between the level and that band's edge. They're given where they lie in the gap and both charges keep the carrier on the defect, and don't show that it glows. A width is at half height, for a Gaussian. It takes one vibration along the line for all those in the cell, and so is narrower than they would give wherever soft and stiff ones both take part. A cross-section is for direct capture by many phonons alone, into one final structure, and is the coefficient over √(3kT/m), with the density-of-states mass. It leaves out capture through excited or hydrogen-like states, other vibrations, Auger capture and light, so a real one can be far larger. The carrier is taken to be in its band, though many oxides trap holes by themselves. A host's atom between the sites, with an empty site beside it, has sometimes just swung aside by about 1 Å, with its bonds whole. A small v is a vacancy.", "notes_with_values_in_HSE06_unless_they_name_another_method": ["Some of these results are doubtful; see the notes after them."], "band_gap_eV": {"HSE06": 3.14, "DD-r²SCAN": 3.5, "HISS": 3.68, "r²SCAN": 2.61}, "level_above_valence_band_eV": {"HSE06": 2.31, "DD-r²SCAN": 2.49, "HISS": 2.66, "r²SCAN": 1.96}, "distance_between_the_minima_u½Å": {"HSE06": 0.69, "DD-r²SCAN": 0.72, "HISS": 0.77, "r²SCAN": 0.63}, "longest_move_of_an_atom_Å": {"HSE06": 0.06, "DD-r²SCAN": 0.07, "HISS": 0.07, "r²SCAN": 0.05}, "part_of_each_relaxation_energy_from_ions_beyond_the_cell_eV": 0.09, "states": [{"charge": -1, "net_spin_μB": 2, "structure_in_HSE06": "One P lies on a 4-fold site of Si, with 4 C at 1.69 to 1.86 Å. A 4-fold site of Si is empty, 3.07 Å from the P.", "relaxation_energy_eV": {"HSE06": 0.33, "DD-r²SCAN": 0.35, "HISS": 0.42, "r²SCAN": 0.29}, "phonon_energy_meV": {"HSE06": 64, "DD-r²SCAN": 66, "HISS": 69, "r²SCAN": 64}, "Huang_Rhys_factor": {"HSE06": 4.5, "DD-r²SCAN": 4.8, "HISS": 5.6, "r²SCAN": 3.9}}, {"charge": -2, "net_spin_μB": 1, "structure_in_HSE06": "One P lies on a 4-fold site of Si, with 4 C at 1.69 to 1.85 Å. A 4-fold site of Si is empty, 3.07 Å from the P.", "relaxation_energy_eV": {"HSE06": 0.32, "DD-r²SCAN": 0.36, "HISS": 0.44, "r²SCAN": 0.26}, "phonon_energy_meV": {"HSE06": 68, "DD-r²SCAN": 70, "HISS": 72, "r²SCAN": 66}, "Huang_Rhys_factor": {"HSE06": 4.1, "DD-r²SCAN": 4.6, "HISS": 5.6, "r²SCAN": 3.4}}], "electron_capture": {"reaction": "P_Si–v_Si(-1) + e⁻ → P_Si–v_Si(-2)", "centre": "repulsive", "energy_released_eV": {"HSE06": 0.83, "DD-r²SCAN": 1.01, "HISS": 1.02, "r²SCAN": 0.64}, "barrier_rests_on_an_extended_curve_in": "HSE06, DD-r²SCAN and HISS", "barrier_on_the_curves_eV": {"HSE06": "0.2 to 0.4, by where the extension begins"}, "Marcus's_barrier_eV": {"HSE06": 0.19, "DD-r²SCAN": 0.3, "HISS": 0.21, "r²SCAN": 0.12}, "emitted_light_eV": {"HSE06": 0.51, "DD-r²SCAN": 0.66, "HISS": 0.59, "r²SCAN": 0.38}, "its_width_at_0_K_eV": {"DD-r²SCAN": 0.36, "HISS": 0.43}, "absorbed_light_that_frees_the_carrier_eV": {"HSE06": 1.16, "DD-r²SCAN": 1.37, "HISS": 1.45, "r²SCAN": 0.93}, "direct_multiphonon_cross_section_at_300_K_cm²": {"DD-r²SCAN": 1.5e-21, "HISS": 9.2e-21, "r²SCAN": 1.1e-20}, "its_range_among_the_hybrids_in_decades": 0.8, "in_HSE06": {"coupling_eV_per_u½Å": 0.0035, "coupling_taken_at": "P_Si–v_Si(-2)", "Sommerfeld_factor_at_300_K": 0.014}}, "hole_capture": {"reaction": "P_Si–v_Si(-2) + h⁺ → P_Si–v_Si(-1)", "centre": "attractive", "energy_released_eV": {"HSE06": 2.31, "DD-r²SCAN": 2.49, "HISS": 2.66, "r²SCAN": 1.96}, "barrier_rests_on_an_extended_curve_in": "HSE06, DD-r²SCAN, HISS and r²SCAN", "barrier_on_the_curves_eV": {"HSE06": "over 2.5", "DD-r²SCAN": "over 2.5", "HISS": "over 2.5", "r²SCAN": "over 2.5"}, "Marcus's_barrier_eV": {"HSE06": "over 2.5", "DD-r²SCAN": "over 2.5", "HISS": "over 2.5", "r²SCAN": "over 2.5"}, "emitted_light_eV": {"HSE06": 1.98, "DD-r²SCAN": 2.13, "HISS": 2.23, "r²SCAN": 1.67}, "its_width_at_0_K_eV": {"HSE06": 0.38, "DD-r²SCAN": 0.38, "HISS": 0.41, "r²SCAN": 0.36}, "absorbed_light_that_frees_the_carrier_eV": {"HSE06": 2.63, "DD-r²SCAN": 2.85, "HISS": 3.09, "r²SCAN": 2.22}, "doubts_on_the_cross_section": "In HSE06 the capture releases over three times its relaxation energy, where one vibration gives far too little, and other routes usually take over. An attractive centre often captures much faster through its hydrogen-like states.", "direct_multiphonon_cross_section_at_300_K_cm²": {"HSE06": "under 1e-24", "DD-r²SCAN": "under 1e-24", "HISS": "under 1e-24", "r²SCAN": 9.4e-24}, "in_HSE06": {"coupling_eV_per_u½Å": 0.044, "coupling_taken_at": "P_Si–v_Si(-2)", "Sommerfeld_factor_at_300_K": 27.0}}, "agreement_between_methods": {"the_level_lies": {"in the gap's upper half": "HSE06, DD-r²SCAN, HISS and r²SCAN"}, "the_lower_barrier_on_the_curves_is": {"the electron's": "DD-r²SCAN, HISS and r²SCAN"}, "the_electron's_capture_is": {"inverted": "HSE06, DD-r²SCAN, HISS and r²SCAN"}, "the_hole's_capture_is": {"inverted": "HSE06, DD-r²SCAN, HISS and r²SCAN"}, "range_of_λ_among_the_hybrids_as_percent_of_its_mean": 28}, "atoms_in_HSE06": {"orbital_that_takes_the_carrier": "By Löwdin's projections at x = 0.5 and one k-point, which can make like atoms differ, it has 42% on C7 (mostly p) and 25% on C5 (mostly p), and 5% on the half of the atoms that is furthest from the defect.", "bonds_and_near_distances_that_change_most_Å_from_-1_to_-2": ["Si3–C7 1.836 → 1.773", "Si5–C7 1.827 → 1.780", "Si4–C7 1.831 → 1.786", "C5–C7 3.314 → 3.357", "C6–C5 3.312 → 3.353", "Si2–C5 1.819 → 1.783", "C4–Si3 1.914 → 1.946", "Si1–C5 1.819 → 1.793"], "shortest_distances_between_a_vacancy's_neighbours_Å": ["C–C 3.31 → 3.35 (3.08 in the perfect crystal)", "C–C 3.31 → 3.36 (3.08 in the perfect crystal)", "C–C 3.37 → 3.38 (3.08 in the perfect crystal)", "C–C 3.42 → 3.42 (3.08 in the perfect crystal)", "C–C 3.42 → 3.43 (3.08 in the perfect crystal)", "C–C 3.45 → 3.47 (3.08 in the perfect crystal)"], "columns": "atom | place at x = 0, in Å from the defect's middle | move to x = 1, in Å | moments at x = 0 and 1, in μB | Bader charges likewise", "nearest_atoms": ["P1 | 0.79 0.46 -1.24 | -0.01 0.00 0.00 | 0.00 0.00 | 2.62 2.61", "C1 | 0.94 0.54 0.45 | 0.00 0.01 0.00 | 0.01 0.01 | -2.60 -2.60", "C2 | 2.25 -0.43 -1.92 | 0.00 0.00 0.00 | 0.00 0.00 | -2.64 -2.64", "C3 | 0.75 2.16 -1.92 | 0.00 0.00 0.00 | 0.00 0.00 | -2.64 -2.64", "C4 | -0.72 -0.41 -1.89 | 0.00 -0.01 -0.01 | 0.03 0.01 | -2.59 -2.60", "C5 | -0.81 -0.47 3.25 | 0.01 0.02 0.02 | 0.28 0.03 | -2.55 -2.75", "C6 | -2.48 0.51 0.56 | -0.01 0.01 -0.02 | 0.49 0.55 | -2.35 -2.29", "C7 | -0.79 -2.40 0.56 | -0.01 0.01 -0.02 | 0.49 0.04 | -2.34 -2.75", "Si1 | 0.72 -1.33 3.73 | -0.02 0.01 0.00 | 0.03 0.01 | 2.86 2.86", "Si2 | -0.79 1.29 3.73 | 0.01 -0.01 0.02 | 0.03 0.00 | 2.86 2.87", "Si3 | -0.78 -2.22 -1.26 | 0.00 -0.02 0.04 | 0.05 0.01 | 2.85 2.85", "Si4 | 0.75 -3.10 1.25 | -0.05 0.01 -0.03 | 0.04 0.01 | 2.88 2.87", "Si5 | -2.33 -3.11 1.25 | 0.05 0.01 -0.03 | 0.04 0.00 | 2.88 2.88"]}, "curves_in_HSE06": {"columns": "x | Q in u½Å | the cell's energy in eV above its own minimum, of P_Si–v_Si(-1) | of P_Si–v_Si(-2). Brackets mark a point that the curve leaves out, as one charge's electrons are changing their state there or before it, and a dash one that wasn't obtained.", "points": ["-3.54 | -2.45 | 2.597 | –", "-2.57 | -1.78 | 1.394 | –", "-1.64 | -1.13 | 0.585 | (1.037)", "-0.77 | -0.53 | 0.133 | (0.466)", "0.00 | 0.00 | 0.000 | (0.229)", "0.25 | 0.17 | 0.015 | 0.140", "0.50 | 0.35 | 0.060 | 0.065", "0.75 | 0.52 | 0.136 | 0.017", "1.00 | 0.69 | 0.242 | 0.000", "1.73 | 1.20 | 0.730 | 0.151", "2.45 | 1.70 | (1.437) | 0.614", "3.16 | 2.19 | – | 1.413", "3.89 | 2.69 | – | 2.614"]}, "host_crystal": {"primitive_cell_Å": ["3.0779 0.0000 0.0000", "-1.5390 2.6655 0.0000", "0.0000 0.0000 10.0772"], "supercell_matrix": [[0, 4, 0], [2, -1, -1], [-5, -2, 0]], "nearest_image_Å": 12.3, "means_over_directions_in_r²SCAN": {"optical_permittivity": 6.64, "static_permittivity": 10.0, "mean_longitudinal_optical_phonon_meV": 121}, "masses_of_one_band_and_valley_in_HSE06": {"electron": {"density_of_states": 0.35, "harmonic_mean": 0.34}, "hole": {"density_of_states": 1.6, "harmonic_mean": 0.68}}}, "notes_on_the_results": {"notes_with_values_in_HSE06_unless_they_name_another_method": ["In HSE06 the range of the electron's barrier includes an extension from a point at which two orbitals seem to mix, which tends to be too high.", "In HSE06 the carrier changes its orbital on the defect between the minima. The curves keep to one orbital, so barriers beyond that change are less sure.", "In r²SCAN the carrier moves to other atoms on the way to the conduction band, and the curves follow it. Its first orbital might give a lower barrier."]}, "run_times": ["HSE06 relaxation and search for lower electronic states in our DFT code, 3 runs (159 atoms): 23 to 31 s each on one H100.", "HSE06 in our DFT code: both charges' relaxations, the points of both curves, and the searches for lower electronic states (159 atoms): 191 s on one H100.", "HSE06 relaxation of the perfect supercell, and band edges in the primitive cell, in our DFT code (160 atoms): 12 s on one H200.", "HSE06 electron–phonon couplings with the band edges in our DFT code (159 atoms): 135 s on one H100.", "DD-r²SCAN in our DFT code: both charges' relaxations, the points of both curves, and the searches for lower electronic states (159 atoms): 322 s on one H100.", "DD-r²SCAN relaxation of the perfect supercell, and band edges in the primitive cell, in our DFT code (160 atoms): 15 s on one H100.", "HISS in our DFT code: both charges' relaxations, the points of both curves, and the searches for lower electronic states (159 atoms): 213 s on one H100.", "HISS relaxation of the perfect supercell, and band edges in the primitive cell, in our DFT code (160 atoms): 33 s on one H200.", "r²SCAN in our DFT code: both charges' relaxations, the points of both curves, and the searches for lower electronic states (159 atoms): 1,003 s on 32 vCPUs (AMD EPYC 9755).", "r²SCAN relaxation of the perfect supercell, and band edges in the primitive cell, in our DFT code (160 atoms): 17 s on 32 vCPUs (AMD EPYC)."]}